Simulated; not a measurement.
{"formula": "Y2Pd5Ge3", "space_group": "Cmc2_1", "property": "electric field gradients and quadrupole couplings", "method": {"name": "r²SCAN", "program": "our DFT code", "known_error": "In our tests on 74 crystals, 83 quadrupole couplings of various elements lay typically 10% from the measured ones, and within 25% four times in five, though small ones can be far off."}, "notes": ["The gradients are for atoms at rest. Vzz is the tensor's principal value of largest size. A coupling is the size of eQVzz/h, for the isotope's tabulated quadrupole moment Q (Stone, IAEA, INDC(NDS)-0833, 2021). A site's number counts its element's sites in the structure's order."], "caution": "Some of these results are doubtful; see the notes after them.", "structure": {"cell": {"a": 4.288, "b": 24.049, "c": 6.815}, "sites": [["Y", "4a", 0, 0.0234, 0], ["Y", "4a", 0, 0.3257, 0.0433], ["Pd", "4a", 0, 0.0951, 0.6073], ["Pd", "4a", 0, 0.1985, 0.8715], ["Pd", "4a", 0, 0.2228, 0.2861], ["Pd", "4a", 0, 0.3748, 0.5013], ["Pd", "4a", 0, 0.4448, 0.8372], ["Ge", "4a", 0, 0.1197, 0.2429], ["Ge", "4a", 0, 0.2724, 0.5945], ["Ge", "4a", 0, 0.4502, 0.214]], "relaxed_in": "r²SCAN", "starting_structure": "a calculated one from the Alexandria database"}, "values": {"sites": {"Y1": {"Vzz_1e21_V_per_m2": -2.88, "asymmetry": 1.0}, "Y2": {"Vzz_1e21_V_per_m2": 5.24, "asymmetry": 0.46}, "Pd1": {"Vzz_1e21_V_per_m2": -7.78, "asymmetry": 0.65, "isotope": "105Pd", "quadrupole_coupling_size_MHz": 124, "highest_NQR_line_MHz": 34.8}, "Pd2": {"Vzz_1e21_V_per_m2": 2.24, "asymmetry": 0.09, "isotope": "105Pd", "quadrupole_coupling_size_MHz": 35.7, "highest_NQR_line_MHz": 10.7}, "Pd3": {"Vzz_1e21_V_per_m2": -3.79, "asymmetry": 0.87, "isotope": "105Pd", "quadrupole_coupling_size_MHz": 60.5, "highest_NQR_line_MHz": 16.3}, "Pd4": {"Vzz_1e21_V_per_m2": -2.69, "asymmetry": 0.09, "isotope": "105Pd", "quadrupole_coupling_size_MHz": 43.0, "highest_NQR_line_MHz": 12.9}, "Pd5": {"Vzz_1e21_V_per_m2": -3.26, "asymmetry": 0.78, "isotope": "105Pd", "quadrupole_coupling_size_MHz": 51.9, "highest_NQR_line_MHz": 14.2}, "Ge1": {"Vzz_1e21_V_per_m2": -9.25, "asymmetry": 0.24, "Vzz_axis": "at 39° to its shortest bond (to Pd)", "isotope": "73Ge", "quadrupole_coupling_size_MHz": 43.9, "highest_NQR_line_MHz": 7.27}, "Ge2": {"Vzz_1e21_V_per_m2": -2.44, "asymmetry": 0.96, "Vzz_axis": "at 34° to its shortest bond (to Pd)", "isotope": "73Ge", "quadrupole_coupling_size_MHz": 11.6, "highest_NQR_line_MHz": 1.78}, "Ge3": {"Vzz_1e21_V_per_m2": 6.7, "asymmetry": 0.63, "Vzz_axis": "towards a neighbouring Pd", "isotope": "73Ge", "quadrupole_coupling_size_MHz": 31.8, "highest_NQR_line_MHz": 5.12}}}, "ground_state": {"method": "r²SCAN", "program": "our DFT code", "energy_above_hull_meV_per_atom": 53, "magnetic_order": "none"}, "notes_on_the_results": {"notes": ["By Löwdin's projections, Ge1's p orbital along the axis of Vzz holds 1.10 electrons, and the two across it 0.94 each on average; Ge2's p orbital along the axis of Vzz holds 1.02 electrons, and the two across it 0.98 each on average; Ge3's p orbital along the axis of Vzz holds 0.99 electrons, and the two across it 1.09 each on average. These counts move charge from anions to cations, so they compare only between sites with like neighbours, and to about 0.03 electron. In our tests an imbalance of under 0.2 electron followed the gradient poorly.", "The gradient at Pd1, Pd2, Pd3, Pd4 and Pd5 is what is left of large parts that cancel. In our repeats of gradients over 0.3 × 10²¹ V/m² that passed our other checks, our DFT code's and VASP's sizes differed by over a quarter at 3 of 36 sites of Pd and 12 of 55 of Pt.", "At Y1, Y2, Pd1, Pd2, Pd3, Pd4 and Pd5, a coarser mesh of k-points may change the gradient by up to a quarter, or by 0.04 × 10²¹ V/m² where it is small.", "Where the asymmetry is near 1, Vzz's sign and axis say little."]}, "run_times": {"this_property": ["Our DFT code, r²SCAN single point with electric field gradients, 2 runs (20 atoms): 51 s (288 k-points) and 1.9 min (560 k-points) on 16 vCPUs (Intel Xeon).", "Our DFT code, r²SCAN single point (20 atoms, 288 k-points): 2.0 min on 16 vCPUs (Intel Xeon).", "Together these used 76 vCPU-minutes."]}}